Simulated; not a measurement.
{"material": "amorphous SiO₂/largely crystalline HfO₂ with an oxide layer of 75% Al and 25% P", "family": "dipole layers between amorphous silica and largely crystalline hafnia", "design": {"dopant": "Al", "codopant": "P", "share": 25}, "added_cations_1e14_per_cm2": {"Al": 5.44, "P": 1.81}, "method": "Learned potentials made this structure. NEP89 quenched the two films, and PET-MAD relaxed them, and then, with every mass set to 25 u, melted the middle of the stack at 5000 K, held it at 3200 K for 4.5 ps, cooled it to 1400 K in 9 ps and then to 100 K, and relaxed it. r²SCAN at 500 eV (PAW, Γ point, dipole correction) then relaxed it for up to 12 steps, towards 0.12 eV/Å. Atoms tagged 0 stayed where the potentials put them, and those tagged 2 moved as one body. The undoped stacks' and crystalline oxides' values were calculated beforehand in the DFT code, with the same PAW files. A threshold shift is the vacuum step of a blank, which is the same stack with a layer of HfO₂, less this stack's. In trials with P alone, no chain of bonds joined the silica to the hafnia in 3 of 16 cells. The shift of such a cell is that of two separate faces with the oxide between them, and not of a bonded gate stack.", "check_against_measurements": "This method missed its check: for six elements, differences between mean shifts were 0.32 V off, where 0.25 was allowed and predicting no change gives 0.44. That supports a large change's direction, and not its size. The other quantities are unchecked. Measured with Al alone, in other stacks: +40 mV for each 10¹⁴/cm² (Suarez-Segovia et al., IEEE Electron Device Letters), and +0.12 V for 0.56 nm of its oxide (Zheng et al., IEEE Transactions on Electron Devices, 2022). No measured shift was compared for P.", "limits": "There is no silicon channel, gate metal or fixed charge, and the layer was put at the interface by hand. The potentials have no explicit long-range electrostatics. PET-MAD's energies favour large dipoles more than r²SCAN's do, so it probably exaggerates differences between layers. The slab's free faces can set its gap. The melt's height is fixed by an assumed volume for each oxide, which the added thickness mostly repeats.", "note": "This is one small glass. Its step scatters from glass to glass by 0.6 to 1.2 V, depending on the layer, so only the mean of many is a prediction. A state's shares are as the DFT code divides it among the atoms, and another division would give other shares.", "zero_of_the_shifts": "The blank only adds HfO₂ to HfO₂, which should shift nothing, yet its vacuum step lies 0.26 ± 0.05 V from that of the stack with no layer, for an unknown cause. So the zero of these shifts is unsure by about that much, and those from the blank were mostly more negative than the measured ones.", "threshold_shift_of_all_cells_V": {"mean": 0.041, "standard_error": 0.094, "cells": 127, "mean_from_the_stack_with_no_layer": 0.302}, "r2SCAN": {"vacuum_step_hafnia_less_silica_eV": -1.381, "slab_gap_eV": 4.496, "highest_filled_state_shares": {"Si": 0.0, "O": 0.95, "Hf": 0.05, "Al": 0.0, "P": 0.0}, "lowest_empty_state_shares": {"Si": 0.0, "O": 0.41, "Hf": 0.59, "Al": 0.0, "P": 0.0}, "threshold_shift_V": -0.403, "largest_force_left_eV_per_angstrom": 0.667, "dopants": {"Al": {"effective_coordination_number": 4.56, "oxygen_bond_angstrom": 1.837, "share_of_its_oxygens_on_Si": 0.21, "share_of_its_oxygens_on_Hf": 0.67}, "P": {"effective_coordination_number": 3.98, "oxygen_bond_angstrom": 1.536, "share_of_its_oxygens_on_Si": 0.0, "share_of_its_oxygens_on_Hf": 0.62}}, "Si_O_Si_bridges": 45, "oxygens_on_one_Si": 6, "O_O_bonds": 0}, "structure_from_the_learned_potentials": {"cell_angstrom": [10.5, 10.5, 29.0], "elements": "Si Si Si O O Si O Si O O O O O Si O Si O Si O O O Si O O Si O O O O O Si Si Si O Si Si O Si O O O O Si O Si O O O O O Si Si O O O Si Si O O O Si O O Si O O O O O O O O O O Hf O Hf Hf Hf O O Hf O O O O O O Hf Hf O Hf Hf O O Hf Hf O O Hf Hf Hf O O O Hf O Hf O Hf Hf O O O O O Hf O O Hf O O O O O O O O O O Hf O O O O O Hf O O Hf O O O Hf Al O O P Al O Al O O O O O O O O Al O O P O Al Al", "tags": "0111111110000101010111011111001000110011111001111100000000010000100101112111222211211221122121221212212121112212111211221111212112112221212222211111111111111111111111", "positions_angstrom": [[6.223, 4.49, 6.546], [5.94, 4.23, 9.601], [8.333, 2.607, 10.574], [4.128, 3.004, 12.256], [8.385, 5.225, 13.514], [1.058, 5.715, 10.829], [0.842, 5.1, 9.338], [9.393, 6.383, 13.06], [10.248, 5.869, 11.765], [4.187, 0.811, 5.895], [7.568, 8.087, 5.997], [6.368, 3.982, 8.074], [7.666, 4.291, 5.798], [4.612, 7.346, 12.314], [9.73, 7.758, 7.478], [4.801, 1.527, 12.036], [4.166, 2.169, 8.089], [7.811, 1.51, 13.292], [9.373, 4.705, 7.732], [8.683, 2.053, 12.039], [3.937, 0.39, 12.768], [2.738, 9.812, 12.635], [4.89, 8.663, 6.35], [1.722, 10.232, 13.818], [8.545, 8.638, 11.351], [6.28, 5.734, 9.908], [8.03, 7.438, 10.4], [7.462, 9.884, 10.984], [3.679, 10.112, 8.189], [10.27, 10.38, 7.206], [7.451, 0.036, 9.409], [9.988, 9.17, 8.219], [6.169, 7.696, 6.806], [6.127, 0.39, 8.371], [6.506, 7.28, 9.932], [3.702, 4.367, 11.461], [9.416, 6.224, 5.448], [9.2, 7.764, 5.943], [9.594, 3.442, 10.049], [2.109, 4.641, 11.469], [3.331, 8.296, 12.639], [10.006, 6.224, 18.131], [1.091, 8.768, 10.446], [8.571, 9.499, 8.897], [10.389, 3.931, 8.745], [5.423, 7.894, 11.002], [8.196, 1.443, 9.478], [6.882, 3.344, 10.579], [1.622, 7.242, 10.652], [10.093, 9.015, 11.039], [9.216, 4.729, 6.102], [3.746, 9.859, 6.569], [6.428, 7.874, 8.429], [5.076, 3.48, 5.94], [2.205, 9.547, 6.028], [0.645, 10.102, 5.872], [0.906, 2.618, 6.203], [0.977, 9.071, 8.84], [0.717, 1.18, 5.4], [4.366, 4.109, 9.989], [3.995, 2.358, 6.469], [5.842, 6.102, 6.508], [2.51, 2.918, 6.077], [4.596, 0.791, 8.852], [4.714, 1.083, 10.443], [0.59, 2.769, 7.823], [10.373, 3.712, 5.526], [2.03, 9.868, 11.161], [10.183, 8.895, 5.177], [5.35, 7.257, 13.729], [6.259, 1.489, 12.756], [4.272, 5.755, 12.078], [9.764, 4.675, 22.001], [10.432, 9.361, 16.315], [8.075, 4.842, 18.165], [7.915, 0.202, 16.526], [1.015, 0.54, 22.294], [6.264, 8.448, 23.39], [2.76, 3.202, 23.393], [6.264, 9.922, 22.001], [4.081, 3.17, 19.517], [9.727, 2.253, 19.756], [6.263, 1.95, 21.808], [6.09, 4.522, 18.871], [2.003, 0.669, 17.822], [4.512, 1.905, 23.766], [1.014, 1.91, 23.766], [2.823, 5.478, 18.504], [6.096, 2.512, 19.766], [9.763, 3.204, 23.393], [2.765, 9.925, 22.007], [6.348, 7.086, 19.618], [6.26, 3.2, 23.392], [9.762, 3.507, 17.913], [1.014, 7.158, 23.766], [9.767, 8.453, 23.395], [1.774, 0.596, 15.607], [2.764, 1.952, 21.807], [9.554, 0.942, 18.229], [4.513, 0.538, 22.292], [4.511, 5.786, 22.286], [8.83, 2.028, 16.498], [6.267, 7.198, 21.804], [6.272, 8.943, 19.197], [8.009, 1.905, 23.764], [0.949, 4.695, 18.33], [0.899, 0.618, 20.156], [2.75, 1.618, 19.613], [8.014, 7.155, 23.759], [1.013, 5.791, 22.29], [7.599, 10.254, 18.593], [1.01, 4.352, 23.819], [8.072, 3.404, 19.788], [2.877, 2.307, 15.352], [0.908, 5.934, 20.161], [4.512, 4.346, 23.814], [10.189, 7.212, 16.119], [4.45, 0.787, 20.202], [9.77, 1.954, 21.809], [2.764, 8.45, 23.393], [8.28, 8.119, 15.643], [6.466, 1.406, 18.272], [8.192, 6.27, 20.07], [8.079, 0.799, 20.252], [8.012, 4.348, 23.815], [4.542, 6.285, 20.125], [9.766, 9.925, 22.006], [7.986, 2.621, 14.518], [0.014, 1.505, 15.626], [6.263, 4.672, 22.001], [0.439, 9.914, 18.463], [4.135, 7.072, 16.158], [4.515, 7.153, 23.759], [2.762, 7.202, 21.806], [9.774, 7.204, 21.807], [1.686, 4.177, 16.482], [8.012, 5.787, 22.288], [9.161, 8.819, 18.948], [2.76, 4.674, 22.004], [8.013, 0.536, 22.293], [4.516, 9.595, 23.818], [8.012, 9.597, 23.818], [1.016, 9.6, 23.823], [2.629, 7.089, 19.716], [9.886, 7.261, 19.781], [1.163, 3.138, 19.58], [6.288, 5.473, 15.284], [3.058, 8.01, 16.71], [7.271, 6.752, 16.021], [8.406, 0.12, 13.87], [7.75, 4.417, 14.957], [1.001, 8.329, 19.558], [2.971, 9.348, 16.015], [4.16, 3.827, 16.895], [1.682, 7.278, 16.663], [3.468, 4.736, 14.723], [10.456, 6.758, 14.269], [7.55, 3.594, 16.668], [3.391, 8.228, 18.215], [4.353, 4.573, 18.499], [8.631, 7.847, 12.783], [6.924, 6.645, 17.725], [3.043, 3.764, 15.843], [8.71, 5.646, 16.102], [8.809, 9.768, 15.34], [4.698, 6.045, 14.809]]}, "structure_after_r2SCAN": {"cell_angstrom": [10.5, 10.5, 29.0], "elements": "Si Si Si O O Si O Si O O O O O Si O Si O Si O O O Si O O Si O O O O O Si Si Si O Si Si O Si O O O O Si O Si O O O O O Si Si O O O Si Si O O O Si O O Si O O O O O O O O O O Hf O Hf Hf Hf O O Hf O O O O O O Hf Hf O Hf Hf O O Hf Hf O O Hf Hf Hf O O O Hf O Hf O Hf Hf O O O O O Hf O O Hf O O O O O O O O O O Hf O O O O O Hf O O Hf O O O Hf Al O O P Al O Al O O O O O O O O Al O O P O Al Al", "tags": "0111111110000101010111011111001000110011111001111100000000010000100101112111222211211221122121221212212121112212111211221111212112112221212222211111111111111111111111", "positions_angstrom": [[6.223, 4.49, 6.546], [6.066, 4.295, 9.61], [8.336, 2.562, 10.494], [4.214, 3.086, 12.204], [8.107, 5.159, 13.238], [1.062, 5.724, 10.828], [0.899, 5.032, 9.369], [9.243, 6.248, 12.934], [10.217, 5.754, 11.714], [4.187, 0.811, 5.895], [7.568, 8.087, 5.997], [6.368, 3.982, 8.074], [7.666, 4.291, 5.798], [4.936, 7.439, 12.539], [9.73, 7.758, 7.478], [4.738, 1.549, 11.996], [4.166, 2.169, 8.089], [7.756, 1.375, 13.108], [9.373, 4.705, 7.732], [8.688, 1.906, 11.907], [3.789, 0.528, 12.785], [2.786, 9.782, 12.567], [4.89, 8.663, 6.35], [1.599, 9.988, 13.622], [8.611, 8.7, 11.33], [6.711, 5.692, 9.869], [8.252, 7.518, 10.28], [7.456, 9.892, 10.943], [3.679, 10.112, 8.189], [10.27, 10.38, 7.206], [7.455, 0.043, 9.37], [9.988, 9.17, 8.219], [6.169, 7.696, 6.806], [6.127, 0.39, 8.371], [6.724, 7.252, 9.904], [3.827, 4.513, 11.555], [9.416, 6.224, 5.448], [9.2, 7.764, 5.943], [9.583, 3.442, 10.039], [2.265, 4.85, 11.517], [3.622, 8.384, 12.647], [9.526, 6.03, 17.888], [1.108, 8.801, 10.438], [8.571, 9.499, 8.897], [10.389, 3.931, 8.745], [5.706, 7.705, 11.138], [8.206, 1.452, 9.354], [6.871, 3.272, 10.562], [1.554, 7.26, 10.666], [10.157, 9.153, 11.102], [9.216, 4.729, 6.102], [3.746, 9.859, 6.569], [6.428, 7.874, 8.429], [5.076, 3.48, 5.94], [2.205, 9.547, 6.028], [0.645, 10.102, 5.872], [0.906, 2.618, 6.203], [0.977, 9.071, 8.84], [0.717, 1.18, 5.4], [4.516, 4.476, 10.095], [3.995, 2.358, 6.469], [5.842, 6.102, 6.508], [2.51, 2.918, 6.077], [4.596, 0.791, 8.852], [4.64, 1.087, 10.43], [0.59, 2.769, 7.823], [10.373, 3.712, 5.526], [2.197, 9.804, 11.053], [10.183, 8.895, 5.177], [5.536, 7.393, 14.051], [6.205, 1.395, 12.631], [4.434, 5.792, 12.509], [9.33, 4.529, 21.728], [10.122, 9.2, 16.091], [7.61, 4.734, 17.784], [7.58, 0.072, 16.269], [0.581, 0.394, 22.02], [5.83, 8.302, 23.117], [2.326, 3.055, 23.12], [5.83, 9.776, 21.728], [3.734, 2.96, 19.297], [9.323, 2.12, 19.496], [5.829, 1.803, 21.535], [5.675, 4.394, 18.575], [1.64, 0.425, 17.601], [4.078, 1.759, 23.493], [0.58, 1.764, 23.493], [2.426, 5.184, 18.31], [5.775, 2.363, 19.5], [9.33, 3.057, 23.12], [2.331, 9.779, 21.734], [5.89, 6.908, 19.236], [5.827, 3.054, 23.119], [9.355, 3.355, 17.626], [0.58, 7.012, 23.493], [9.333, 8.306, 23.122], [1.384, 0.276, 15.434], [2.33, 1.806, 21.534], [9.164, 0.782, 18.007], [4.079, 0.392, 22.019], [4.077, 5.64, 22.013], [8.528, 1.891, 16.263], [5.833, 7.052, 21.531], [5.904, 8.782, 18.928], [7.576, 1.759, 23.491], [0.53, 4.516, 18.051], [0.487, 0.468, 19.908], [2.37, 1.438, 19.359], [7.581, 7.009, 23.486], [0.579, 5.645, 22.017], [7.185, 10.114, 18.307], [0.576, 4.206, 23.546], [7.676, 3.275, 19.48], [2.484, 1.976, 15.18], [0.464, 5.77, 19.874], [4.078, 4.2, 23.541], [9.711, 7.039, 15.997], [3.994, 0.538, 19.945], [9.336, 1.808, 21.536], [2.33, 8.304, 23.12], [7.935, 7.986, 15.438], [6.02, 1.231, 18.003], [7.73, 6.153, 19.756], [7.62, 0.675, 19.973], [7.578, 4.201, 23.542], [4.121, 6.122, 19.897], [9.332, 9.778, 21.733], [7.893, 2.519, 14.283], [-0.326, 1.26, 15.389], [5.829, 4.526, 21.728], [0.047, 9.746, 18.268], [3.536, 6.692, 15.664], [4.081, 7.007, 23.486], [2.328, 7.056, 21.533], [9.34, 7.058, 21.534], [1.283, 3.892, 16.247], [7.578, 5.641, 22.015], [8.777, 8.649, 18.677], [2.326, 4.528, 21.731], [7.579, 0.39, 22.02], [4.082, 9.449, 23.544], [7.578, 9.45, 23.545], [0.582, 9.454, 23.55], [2.232, 6.864, 19.43], [9.448, 7.088, 19.52], [0.748, 2.97, 19.299], [5.866, 5.095, 14.883], [2.633, 7.639, 16.447], [6.688, 6.687, 15.454], [8.268, -0.052, 13.642], [7.435, 4.265, 14.664], [0.642, 8.163, 19.313], [2.536, 9.012, 15.841], [3.75, 3.552, 16.649], [1.224, 6.998, 16.634], [3.021, 4.343, 14.437], [10.223, 6.5, 14.225], [7.154, 3.388, 16.38], [3.206, 7.784, 17.888], [3.946, 4.316, 18.223], [8.615, 7.786, 12.689], [6.38, 6.498, 17.28], [2.624, 3.441, 15.614], [8.22, 5.525, 15.799], [8.522, 9.613, 15.149], [4.271, 5.622, 14.458]]}, "run_times": ["melt and quench of 2 cells with the learned potential PET-MAD, 64 runs (166 atoms): 2,057 to 5,194 s each on 4 vCPUs (AMD EPYC, Intel Xeon).", "r²SCAN relaxation, 127 runs (166 atoms): 99 to 726 s each on 16 vCPUs (AMD EPYC, Intel Xeon).", "HSE06 single point, 4 runs (166 atoms): 439 to 823 s each on 16 vCPUs (AMD EPYC, Intel Xeon)."]}